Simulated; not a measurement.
{"film": "amorphous In–Ga–Zn oxide (In:Ga:Zn = 2:3:1)", "defect": "two H in an oxygen vacancy", "method": "Plane-wave PAW DFT in VASP 6.6.1, with the potentials In_d, Ga_d_GW, Zn, O and H, at 450 eV, in a periodic amorphous cell of about 72 metal atoms, made self-consistent at the one k-point (¼, ¼, ¼). Each run begins with a rough one in PBEsol, which in a charged cell gives a BRMIX warning, as it starts from neutral atoms. Every run is a single point at a structure that r²SCAN relaxed in our DFT code, in a cell that a learned potential had quenched. A defect's structure is a minimum from a search about one site. It needn't be the lowest there, nor its charge the stable one. The cell has one defect for about 100 O, and a uniform background cancels any charge. Its O are matched to the perfect film's by the least movement, which also names any vacant site, and a distance from the defect is from the nearest of that site and its H. r²SCAN and LAK are meta-GGAs, and HSE06 is a screened hybrid. A quadrupole coupling, as NMR sees it, is C_Q = eQV_zz/h, where V_zz is the largest principal value in size of the electric field gradient at the nucleus, with the atoms at rest and no spin. η is that tensor's asymmetry, from 0 to 1, and near 1 the sign of C_Q means little. Q is 2.85783 for ²H, −25.58 for ¹⁷O, 772 for ¹¹⁵In, 107 for ⁷¹Ga and 122 for ⁶⁷Zn, in mb (Pyykkö, Mol. Phys. 116, 1328, 2018), the last good to 8%. The cores are frozen, so their polarisation is left out. The atoms described are any H, any hydroxyl's O, the nearest metal to any H on metal and, where electrons are trapped, the nearby metal or pair of metals whose spheres gain most s electrons in r²SCAN. Beside an H, those must also match the metals that hold the electrons in our DFT code. If that leaves no O or no metal, the most changed one is added, which is that within 4 Å whose 1s level the defect moves most, up or down. In, Ga and Zn count as bonded to O within 2.65, 2.35 and 2.5 Å, and to H within 2.45, 2.2 and 2.25, and H to O within 1.3.", "film's_making": "The film is modelled by 8 cubic, periodic and stoichiometric cells of 174 atoms, with no surface and no hydrogen of their own. A learned potential cooled each from a melt, at 10 K/ps from 1,900 to 700 K, at no pressure. r²SCAN relaxed the cells to zero pressure, though a cube keeps a shear stress of about 1 GPa, and aged them: it put a vacancy (neutral, and +2) or a proton at each O, or a hydride beside each metal atom, relaxed, undid that and relaxed again, and kept any form that was over 0.04 eV lower with no O–O or metal–metal bond. A wider search can still find lower ones. A sputtered or ALD film isn't made so, and its structure may differ.", "known_errors": "Against PySCF's r²SCAN with all electrons in 11 small molecules, the gradients at In, Ga and Zn were on average 10 to 12% too small with the usual potentials, and 2 to 4% with semicore ones, which free the next s and p shells. With either they were about 4% too small at O, and 3% too large at H. In four cells of amorphous InGaZnO₄, semicore potentials raised In's by 10%, Ga's by 9% and Zn's by 4%. No value here is corrected for that. In five defects' cells with the usual potentials, a cutoff of 600 eV or four k-points moved an element's in r²SCAN by under 1% on average. No larger cell was tried, and no second code has repeated a film.", "lab_check": "Against seven measured couplings of Zn, Ga and O in crystalline oxides and hydroxides, r²SCAN's median miss was 20%, which misses our bar of 15%, LAK's 20% and HSE06's 18%. r²SCAN's were 20 to 26% too small at three Ga, 43% at the one Zn, and up to 17% too large at three O. With semicore potentials, which we tried afterwards, its median miss was 18%. We found none at In or H, or in a film.", "series": "Quadrupole couplings: pairs of H in oxygen vacancies in amorphous In–Ga–Zn oxide (In:Ga:Zn = 2:3:1)", "cell": {"name": "cell 5, site 104", "atoms_with_no_defect": "In24 Ga36 Zn12 O102", "side_Å": 12.95, "film's_density_g/cm³": 5.81}, "charge": "0", "hydrogen_is": "two H on metals", "metals_about_the_vacant_site_in_the_perfect_film": "InGa2", "atoms_within_4_Å_of_the_defect_or_described_below,_by_their_numbers_in_this_cell,_xyz_in_Å": "the vacant site: 0.43 -0.76 -0.81; H 173: 0.00 0.00 0.00; H 174: 0.81 -0.79 -1.82; Ga 48: 2.28 -0.51 -1.39; In 5: -0.52 0.42 1.73; In 6: -1.17 0.40 -1.45; O 105: -2.39 0.36 0.56; Ga 45: -0.49 -3.09 -1.11; O 146: -1.84 -1.71 -1.55; O 108: 3.23 -1.90 -2.13; O 140: -0.06 2.29 -1.49; O 119: -0.08 -3.06 -3.11; O 137: 0.79 2.03 1.72; O 96: 2.79 1.16 -2.02; O 131: 2.95 -0.34 0.33; O 87: -0.19 0.74 -3.95; O 118: -1.02 -2.72 0.73; O 169: 0.72 -1.07 2.57; O 172: 1.27 -3.57 -0.85; Zn 65: 0.83 3.01 0.08; In 7: 1.30 2.06 -3.21; Ga 32: 2.39 -0.78 2.00; In 1: 2.08 -3.62 -2.81; In 12: -2.90 -1.88 0.39; O 111: 2.31 -0.63 -4.97; Zn 64: 0.51 -0.20 -5.56; O 81: -1.47 0.44 3.54; O 157: -2.60 1.18 -2.70", "about_this_form": ["The perfect film here is a lower form of the cell, to which the search for this defect led."], "nuclei": [{"nucleus": "²H of atom 173", "is": "an H on metal", "neighbours_(and_how_many_O_each_metal_has)": "In at 1.85 Å (4 O), In at 1.91 Å (4 O); nearest O at 2.48 and 2.73 Å; H at 2.15 Å", "C_Q_MHz": {"r²SCAN": 0.048, "LAK": 0.051, "HSE06": 0.05}, "η": {"r²SCAN": 0.61, "LAK": 0.6, "HSE06": 0.6}}, {"nucleus": "²H of atom 174", "is": "an H on metal", "neighbours_(and_how_many_O_each_metal_has)": "Ga at 1.56 Å (3 O), In at 2.34 Å (4 O); nearest O at 2.69 and 2.75 Å; H at 2.15 Å", "C_Q_MHz": {"r²SCAN": 0.078, "LAK": 0.082, "HSE06": 0.079}, "η": {"r²SCAN": 0.12, "LAK": 0.12, "HSE06": 0.12}}, {"nucleus": "¹⁷O of atom 105", "is": "the most changed O within 4 Å", "neighbours_(and_how_many_O_each_metal_has)": "Ga at 1.89 Å (4 O), In at 2.21 Å (4 O), In at 2.30 Å (6 O), In at 2.35 Å (4 O)", "from_the_defect_Å": 2.48, "in_the_perfect_film": "Ga at 1.93 Å (4 O), In at 2.10 Å (4 O), In at 2.34 Å (6 O), In at 2.40 Å (6 O)", "moved_from_there_Å": 0.24, "in_the_perfect_film_in_r²SCAN": {"C_Q_MHz": -3.17, "η": 0.59}, "C_Q_MHz": {"r²SCAN": -1.88, "LAK": -1.82, "HSE06": -1.94}, "η": {"r²SCAN": 0.85, "LAK": 0.76, "HSE06": 0.83}}, {"nucleus": "¹¹⁵In of atom 5", "is": "the nearest metal to an H on metal", "neighbours": "O at 2.04, 2.07, 2.11 and 2.21 Å; H at 1.85 Å; nearest metal Ga at 3.16 Å", "from_the_defect_Å": 1.85, "in_the_perfect_film": "O at 2.05, 2.06, 2.07 and 2.10 Å; nearest metal Ga at 3.15 Å", "moved_from_there_Å": 0.21, "in_the_perfect_film_in_r²SCAN": {"C_Q_MHz": 192, "η": 0.75}, "C_Q_MHz": {"r²SCAN": -210, "LAK": -211, "HSE06": -218}, "η": {"r²SCAN": 0.47, "LAK": 0.46, "HSE06": 0.48}}, {"nucleus": "⁷¹Ga of atom 48", "is": "the nearest metal to an H on metal", "neighbours": "O at 1.84, 1.85 and 1.86 Å; H at 1.56 Å; nearest metal Ga at 3.13 Å", "from_the_defect_Å": 1.56, "in_the_perfect_film": "O at 1.84, 1.84, 1.85 and 1.85 Å; nearest metal Ga at 3.17 Å", "moved_from_there_Å": 0.22, "in_the_perfect_film_in_r²SCAN": {"C_Q_MHz": 5.4, "η": 0.91}, "C_Q_MHz": {"r²SCAN": 17.2, "LAK": 17.0, "HSE06": 17.4}, "η": {"r²SCAN": 0.87, "LAK": 0.87, "HSE06": 0.87}}], "other_atoms_within_4_Å": {"columns": "the atom (and its neighbours), its distance from the defect in Å, C_Q in MHz in the perfect film in r²SCAN, the same here in r²SCAN, LAK and HSE06, and η here in r²SCAN", "rows": ["In 6 (4 O and 2 H, was 6 O) 1.91 315 349 347 365 0.74", "Ga 45 (5 O, was 6 O) 2.52 22.4 19.4 19.5 20.1 0.85", "O 146 (In3Ga) 2.56 0.98 -1.57 -1.45 -1.70 0.06", "O 108 (InGa2) 2.68 5.88 5.21 4.83 5.44 0.19", "O 140 (In3Zn) 2.73 -1.68 -1.67 -1.56 -1.70 0.56", "O 119 (In2GaZn) 2.76 4.81 4.81 4.48 5.01 0.25", "O 137 (InGaZn) 2.77 3.87 3.21 2.92 3.40 0.62", "O 96 (InGaZn) 2.79 5.39 4.95 4.63 5.13 0.16", "O 131 (Ga2Zn) 2.81 5.37 5.82 5.42 6.02 0.31", "O 87 (InGaZn, was In2GaZn) 2.81 -2.69 -3.29 -3.14 -3.47 0.76", "O 118 (InGa2) 2.88 4.33 4.57 4.25 4.75 0.45", "O 169 (In2Ga) 2.88 5.47 5.12 4.75 5.35 0.65", "O 172 (In2Ga) 2.93 5.43 4.90 4.50 5.15 0.50", "Zn 65 (4 O) 3.13 27.3 26.7 27.2 27.0 0.55", "In 7 (5 O) 3.21 175 146 143 151 0.89", "Ga 32 (4 O) 3.22 -19.8 -19.8 -19.8 -20.8 0.62", "In 1 (6 O) 3.26 174 181 180 192 0.95", "In 12 (6 O) 3.48 261 203 202 214 0.98", "O 111 (InGaZn) 3.49 4.65 4.35 4.06 4.52 0.30", "Zn 64 (5 O) 3.80 19.2 18.9 19.4 19.1 0.32", "O 81 (In3) 3.86 4.69 4.88 4.50 5.14 0.07", "O 157 (InGa2) 3.93 5.13 5.24 4.95 5.45 0.44"]}, "run_times": ["r²SCAN ground state, with core levels and field gradients, in VASP, 2 runs (174 to 175 atoms): 680 to 730 s each on 16 vCPUs (AMD EPYC).", "LAK ground state, with core levels and field gradients, in VASP (175 atoms): 1,084 s on 16 vCPUs (Intel Xeon).", "HSE06 ground state, with core levels and field gradients, in VASP (175 atoms): 3,937 s on 16 vCPUs (AMD EPYC)."]}